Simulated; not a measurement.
{"formula": "Pb4Ga4GeS12", "space_group": "P-42_1c", "property": "relaxed structure and ground state", "method": {"name": "r²SCAN", "program": "VASP 6.6.1", "in_general": "The crystal is relaxed with density functional theory in VASP, a plane-wave PAW code, using r²SCAN, a meta-GGA functional, with spin. DFT starts from a learned potential's guess (PET-MAD or PET-OMat) where that lies near the starting structure, and from the starting structure too where the guess goes far. A few collinear magnetic orders are tried wherever a moment survives, and the relaxation keeps the starting symmetry unless such an order lowers it. All this is at 0 K, for perfectly ordered crystals, without zero-point energy, spin–orbit coupling, a Hubbard U or long-range dispersion forces. VASP gives the energies, forces and stresses, and our own optimiser moves the atoms and the cell, with the stress corrected for the finite cutoff.", "caveats": ["Spin–orbit coupling, which is left out, may narrow this gap. In our tests on 186 insulators with lead, pooled over methods from PBE and r²SCAN to hybrids and G₀W₀, it took 0.3 eV off the gap in the median, and up to 1.4."]}, "values": {"volume_Å3_per_atom": 24.2, "density_g_per_cm3": 5.11, "formation_energy_eV_per_atom": -0.732, "cohesive_energy_eV_per_atom": 3.67, "band_gap_eV": 2.68, "least_direct_gap_eV": 2.8, "magnetic_order": "none"}, "structure": {"cell": {"a": 12.801, "c": 6.202}, "sites": [["Pb", "8e", 0.0079, 0.3166, 0.4057], ["Ga", "8e", 0.1475, 0.7641, 0.9563], ["Ge", "2a", 0, 0, 0], ["S", "8e", 0.019, 0.6405, 0.9642], ["S", "8e", 0.092, 0.0969, 0.2297], ["S", "8e", 0.1894, 0.7937, 0.3096]], "relaxed_in": "r²SCAN", "starting_structure": "a measured one from the Crystallography Open Database", "before_relaxation": {"space_group": "P-42_1c", "cell": {"a": 12.673, "c": 6.128}, "sites": [["Pb", "8e", 0.0106, 0.3139, 0.4118], ["Ga", "8e", 0.1482, 0.7645, 0.9509], ["Ge", "2a", 0, 0, 0], ["S", "8e", 0.0176, 0.6401, 0.9641], ["S", "8e", 0.0933, 0.0957, 0.2388], ["S", "8e", 0.1912, 0.797, 0.3044]]}}, "measured": ["Measured at an unlisted temperature: a = 12.673 Å and c = 6.128 Å (Chen et al., Inorganic Chemistry, 2013; COD 4335589). The relaxed volume is 3.3% larger. In the measured cell, the relaxed fractional coordinates put every atom within 0.07 Å of its measured place."], "notes_on_the_results": {"notes": ["Relaxed Pb₄Ga₄GeS₁₂: space group P-42_1c, 42 atoms in the primitive cell, 24.20 Å³ per atom, 5.11 g/cm³", "Neighbours: Pb has 5 S at 2.81 to 3.20 Å [2 more S at 3.50 to 3.52 Å]. Ga has 4 S (1 at 2.27, 1 at 2.28 and 2 at 2.29 Å) [GaS₄ tetrahedron, angles 105 to 115°]. Ge has 4 S at 2.23 Å [GeS₄ tetrahedron, angles 100 to 114°]. S1 has 1 Ga at 2.28 Å and 3 Pb (1 at 2.81, 1 at 2.86 and 1 at 3.12 Å). S2 has 1 Ge at 2.23 Å, 1 Ga at 2.27 Å (Ge–S–Ga 105°) and 1 Pb at 3.20 Å. S3 has 2 Ga at 2.29 Å (110° apart) and 1 Pb at 2.95 Å. The shortest Pb–Ga distance is 3.53 Å, Ga–Ge 3.57 Å and Ga–Ga 3.75 Å.", "Formation energy: −0.732 eV per atom, from fcc Pb (space group Fm-3m), α-Ga (space group Cmce), Ge (space group Fd-3m) and orthorhombic S₈ (space group Fddd).", "Magnetism: no moments survive from a start with parallel spins.", "Band gap (r²SCAN): 2.68 eV, indirect, from M to A. The least direct gap is 2.80 eV, at A. Spin–orbit coupling, which is left out, may narrow this gap. In our tests on 186 insulators with lead, pooled over methods from PBE and r²SCAN to hybrids and G₀W₀, it took 0.3 eV off the gap in the median, and up to 1.4."]}, "run_times": {"this_calculation": ["The learned potential PET-MAD, first guess at the structure, which DFT may not use (42 atoms): 26 s on 4 vCPUs (AMD EPYC).", "VASP, r²SCAN single point (42 atoms, 4 k-points, spin-polarised, light settings): 49 min on 4 vCPUs (AMD EPYC).", "VASP, r²SCAN single point (42 atoms, 24 k-points): 30 min on 16 vCPUs (AMD EPYC).", "The learned potential PET-OMat, finite-difference Hessian to precondition DFT's relaxation (42 atoms): 11 s on 4 vCPUs (Intel Xeon).", "VASP, r²SCAN relaxation (42 atoms, 4 k-points, 3 steps): 20 min on 16 vCPUs (AMD EPYC).", "VASP, r²SCAN single point with band energies (42 atoms, 12 k-points, bands at 59 k-points): 1.9 h on 16 vCPUs (AMD EPYC).", "Together these used 47 vCPU-hours."]}}